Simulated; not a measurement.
{"formula": "NaLiTe", "space_group": "Pnma", "property": "spin–orbit splittings at the band edges", "method": {"name": "r²SCAN with spin–orbit coupling", "program": "dft", "known_error": "In our tests on 11 semiconductors with no atom heavier than tellurium, r²SCAN's split-off energies were typically 5% under the measured ones (in Carrier and Wei, arXiv:cond-mat/0403409), while its gaps are usually too narrow, and its spin splittings have had only one test against measurement (Sakano et al., arXiv:1205.3005)."}, "notes": ["The bands, and so the gap, were made self-consistent with spin–orbit coupling, with no atom moved.", "The crystal has an inversion, which with time reversal keeps every level twofold, so no band's spins are split.", "The remaining notes are on the crystal's structure and ground state.", "The gap in r²SCAN+rVV10 is typically 20 to 30% too narrow, by our tests.", "With spin–orbit coupling a gap in r²SCAN+rVV10 is usually too narrow, so it needn't be nearer the real one than the gap without."], "structure": {"cell": {"a": 7.641, "b": 4.565, "c": 8.29}, "sites": [["Na", "4c", 0.0151, 0.25, 0.1855], ["Li", "4c", 0.1428, 0.25, 0.5711], ["Te", "4c", 0.2738, 0.25, 0.8921]], "relaxed_in": "r²SCAN+rVV10", "starting_structure": "a measured one from the Crystallography Open Database"}, "values": {"r²SCAN_gap_without_the_coupling_eV": 3.16, "r²SCAN_gap_with_the_coupling_eV": 2.94, "valence_top_at": "Γ", "conduction_bottom_at": "Γ", "valence_spin_splitting_meV": 0, "valence_spin_splitting_coefficient_α_eV_Å": 0, "conduction_spin_splitting_meV": 0, "conduction_spin_splitting_coefficient_α_eV_Å": 0}, "ground_state": {"method": "r²SCAN+rVV10", "program": "dft", "energy_above_hull_meV_per_atom": 0, "magnetic_order": "none"}, "notes_on_the_results": {"notes": ["Without the coupling, the valence edge at Γ has three levels within 112 meV. With it, the second pair of levels there lies 79 meV lower than the first, and the third 556 meV lower. The closest fit to one threefold level has a split-off energy of 509 meV. That doesn't count as a value, since without the coupling another level lies 369 meV lower, and the coupling here may be strong enough to mingle the two.", "Without the coupling, the conduction edge isn't a threefold level that lies clear of the other bands, so it gets no split-off energy."]}, "run_times": {"this_property": ["r²SCAN single point, 2 runs (12 atoms): 6 s (45 k-points) and 24 s (144 k-points) on 4 vCPUs (AMD EPYC).", "r²SCAN single point with band energies (12 atoms, 45 k-points, bands at 69 k-points): 8 s on 16 vCPUs (AMD EPYC).", "r²SCAN single point with band energies, 2 runs (12 atoms, 45 k-points): 9 s (bands at 6 k-points) and 10 s (bands at 10 k-points) on 4 vCPUs (AMD EPYC).", "r²SCAN+SOC single point with band energies (12 atoms, 45 k-points, with a search for the band edges over many further k-points): 11 s on 16 vCPUs (AMD EPYC).", "Together these used 8.3 vCPU-minutes."]}}